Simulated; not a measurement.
{"material": "amorphous P₀.₈Y₀.₂O₂.₃ on GaN", "family": "amorphous insulators on GaN and silicon carbide", "design": {"channel": "GaN", "host": "P", "guest": "Y", "share": 0.2, "nitrogen": 0}, "what": "one periodic stack of amorphous P₀.₈Y₀.₂O₂.₃ and GaN(0001), with two interfaces", "formula": "Ga120Y7H18N120O87P27", "method": "Quenched from the melt with the learned potential PET-MAD, and partly relaxed in r²SCAN with the channel's inner planes held. The barriers use this stack's line-up, HSE06 edges for the channel, and dielectric-dependent PBE0 edges for the vibrating glass. The channel is two mirrored halves, whose backs are capped with hydrogen and face each other across a gap.", "check_against_measurements": {"summary": "Barriers for holes were compared with 18 photoemission values from three groups, mostly of simple oxides on GaN. A change of insulator within one group's values was 0.63 eV off, against 1.03 eV for predicting no change, but among the metal oxides alone it was hardly better than predicting no change. Barriers for electrons failed the same check (1.6 eV off, no better than no change), and oxynitrides, the interface's own dipole and the other properties are unchecked.", "properties": {"barrier for holes": {"bar": "missed, with an error in a change of 0.63 eV, where 0.5 was allowed and predicting no change gives 1.03", "least_change_taken_as_resolved": "0.65 eV"}}, "failed": {"barrier for electrons": "an error in a change of 1.63 eV, against a bar of 0.50 and 1.60 for predicting no change"}}, "known_limit": "Against 12 measured cases on GaN and SiC, ten of this method's conduction edges were within about 0.8 eV, as often high as low. MgO's was about 3 eV too low, and that of an oxide of Al and Ti 1.5 eV too high. So a change in the barrier for electrons between insulators was no better than predicting none.", "caveats": ["By our own rule, a cell is partly crystallised if its cations' strongest Bragg peak is over half a perfect crystal's. Glassy ones have 0.15 to 0.4 of it, and some lie between.", "The hybrid's gaps of these glasses can miss those of real films by about 2 eV either way. Silica's is 9.9 eV against a measured 8.9 (Afanas'ev and Stesmans, 2000), and MgO's barriers on GaN are 2.3 eV for holes and 0.1 for electrons, against a measured 1.2 and 2.8 (Supardan and colleagues, 2019)."], "quench_ps": 13.8, "partly_crystallised": false, "strongest_bragg_peak_of_the_cations": 0.344, "barriers_ev": {"electrons": 4.037, "holes": 2.083}, "r2scan_gap_at_one_k_point_ev": 1.186, "largest_force_left_ev_angstrom": 0.034, "structure_from_learned_potential": {"lattice_angstrom": [[9.567, 5.524, 0.0], [-9.567, 5.524, 0.0], [0.0, 0.0, 49.425]], "sites_fractional": [["Ga", 0.9998, 0.5003, 0.5671], ["Ga", 0.1643, 0.8298, 0.5667], ["Ga", 0.0006, 0.0033, 0.5665], ["Ga", 0.1781, 0.3383, 0.5679], ["Ga", 0.3349, 0.6715, 0.5676], ["Ga", 0.325, 0.157, 0.5672], ["Ga", 0.5066, 0.502, 0.5669], ["Ga", 0.6681, 0.8316, 0.566], ["Ga", 0.4999, 0.9968, 0.5673], ["Ga", 0.6647, 0.3315, 0.5664], ["Ga", 0.8347, 0.6658, 0.5676], ["Ga", 0.8326, 0.1649, 0.5678], ["N", 0.1671, 0.6641, 0.5536], ["N", 0.3331, 0.9956, 0.5544], ["N", 0.1671, 0.1699, 0.5539], ["N", 0.3406, 0.5072, 0.555], ["N", 0.5028, 0.8333, 0.5541], ["N", 0.4929, 0.3267, 0.555], ["N", 0.6713, 0.6675, 0.5536], ["N", 0.8332, 0.0004, 0.5545], ["N", 0.6659, 0.1651, 0.5549], ["N", 0.8313, 0.4971, 0.5539], ["N", 0.0, 0.8362, 0.5544], ["N", 0.0045, 0.3327, 0.5569], ["Ga", 0.167, 0.6664, 0.5148], ["Ga", 0.3333, 0.9993, 0.515], ["Ga", 0.167, 0.1674, 0.5148], ["Ga", 0.3346, 0.5016, 0.5153], ["Ga", 0.5001, 0.8331, 0.5149], ["Ga", 0.4986, 0.3322, 0.5153], ["Ga", 0.6677, 0.6668, 0.5147], ["Ga", 0.8333, 1.0, 0.515], ["Ga", 0.6663, 0.1662, 0.5152], ["Ga", 0.8331, 0.5, 0.5149], ["Ga", 0.9998, 0.8335, 0.5151], ["Ga", 0.0009, 0.3334, 0.5158], ["N", 0.0, 0.5, 0.5022], ["N", 0.1667, 0.8333, 0.5022], ["N", 0.0, 0.0, 0.5022], ["N", 0.1667, 0.3333, 0.5022], ["N", 0.3333, 0.6667, 0.5022], ["N", 0.3333, 0.1667, 0.5022], ["N", 0.5, 0.5, 0.5022], ["N", 0.6667, 0.8333, 0.5022], ["N", 0.5, 0.0, 0.5022], ["N", 0.6667, 0.3333, 0.5022], ["N", 0.8333, 0.6667, 0.5022], ["N", 0.8333, 0.1667, 0.5022], ["Ga", 0.0, 0.5, 0.4626], ["Ga", 0.1667, 0.8333, 0.4626], ["Ga", 0.0, 0.0, 0.4626], ["Ga", 0.1667, 0.3333, 0.4626], ["Ga", 0.3333, 0.6667, 0.4626], ["Ga", 0.3333, 0.1667, 0.4626], ["Ga", 0.5, 0.5, 0.4626], ["Ga", 0.6667, 0.8333, 0.4626], ["Ga", 0.5, 0.0, 0.4626], ["Ga", 0.6667, 0.3333, 0.4626], ["Ga", 0.8333, 0.6667, 0.4626], ["Ga", 0.8333, 0.1667, 0.4626], ["N", 0.1667, 0.6667, 0.4496], ["N", 0.3333, 1.0, 0.4496], ["N", 0.1667, 0.1667, 0.4496], ["N", 0.3333, 0.5, 0.4496], ["N", 0.5, 0.8333, 0.4496], ["N", 0.5, 0.3333, 0.4496], ["N", 0.6667, 0.6667, 0.4496], ["N", 0.8333, 1.0, 0.4496], ["N", 0.6667, 0.1667, 0.4496], ["N", 0.8333, 0.5, 0.4496], ["N", 0.0, 0.8333, 0.4496], ["N", 1.0, 0.3333, 0.4496], ["Ga", 0.1667, 0.6667, 0.41], ["Ga", 0.3333, 1.0, 0.41], ["Ga", 0.1667, 0.1667, 0.41], ["Ga", 0.3333, 0.5, 0.41], ["Ga", 0.5, 0.8333, 0.41], ["Ga", 0.5, 0.3333, 0.41], ["Ga", 0.6667, 0.6667, 0.41], ["Ga", 0.8333, 1.0, 0.41], ["Ga", 0.6667, 0.1667, 0.41], ["Ga", 0.8333, 0.5, 0.41], ["Ga", 0.0, 0.8333, 0.41], ["Ga", 1.0, 0.3333, 0.41], ["N", 0.0, 0.5, 0.3971], ["N", 0.1667, 0.8333, 0.3971], ["N", 0.0, 0.0, 0.3971], ["N", 0.1667, 0.3333, 0.3971], ["N", 0.3333, 0.6667, 0.3971], ["N", 0.3333, 0.1667, 0.3971], ["N", 0.5, 0.5, 0.3971], ["N", 0.6667, 0.8333, 0.3971], ["N", 0.5, 0.0, 0.3971], ["N", 0.6667, 0.3333, 0.3971], ["N", 0.8333, 0.6667, 0.3971], ["N", 0.8333, 0.1667, 0.3971], ["Ga", 0.0, 0.5, 0.3575], ["Ga", 0.1667, 0.8333, 0.3575], ["Ga", 0.0, 0.0, 0.3575], ["Ga", 0.1667, 0.3333, 0.3575], ["Ga", 0.3333, 0.6667, 0.3575], ["Ga", 0.3333, 0.1667, 0.3575], ["Ga", 0.5, 0.5, 0.3575], ["Ga", 0.6667, 0.8333, 0.3575], ["Ga", 0.5, 0.0, 0.3575], ["Ga", 0.6667, 0.3333, 0.3575], ["Ga", 0.8333, 0.6667, 0.3575], ["Ga", 0.8333, 0.1667, 0.3575], ["N", 0.1667, 0.6667, 0.3445], ["N", 0.3333, 1.0, 0.3445], ["N", 0.1667, 0.1667, 0.3445], ["N", 0.3333, 0.5, 0.3445], ["N", 0.5, 0.8333, 0.3445], ["N", 0.5, 0.3333, 0.3445], ["N", 0.6667, 0.6667, 0.3445], ["N", 0.8333, 1.0, 0.3445], ["N", 0.6667, 0.1667, 0.3445], ["N", 0.8333, 0.5, 0.3445], ["N", 0.0, 0.8333, 0.3445], ["N", 1.0, 0.3333, 0.3445], ["H", 0.3333, 1.0, 0.3239], ["H", 0.1667, 0.1667, 0.3239], ["H", 0.3333, 0.5, 0.3239], ["H", 0.5, 0.8333, 0.3239], ["H", 0.6667, 0.6667, 0.3239], ["H", 0.6667, 0.1667, 0.3239], ["H", 0.8333, 0.5, 0.3239], ["H", 0.0, 0.8333, 0.3239], ["H", 1.0, 0.3333, 0.3239], ["Ga", 0.0022, 0.4999, 0.0009], ["Ga", 0.168, 0.831, 0.0003], ["Ga", 0.0064, 0.0059, 0.0004], ["Ga", 0.17, 0.3327, 0.0013], ["Ga", 0.3304, 0.6653, 0.0004], ["Ga", 0.3346, 0.169, 0.0006], ["Ga", 0.5045, 0.4997, 0.9984], ["Ga", 0.6697, 0.8375, 0.0008], ["Ga", 0.5039, 0.9992, 0.0057], ["Ga", 0.6695, 0.3344, 0.0007], ["Ga", 0.8358, 0.6651, 0.0005], ["Ga", 0.8448, 0.1697, 0.9953], ["N", 0.1675, 0.667, 0.0147], ["N", 0.3359, 0.0005, 0.0125], ["N", 0.1706, 0.1672, 0.0153], ["N", 0.3404, 0.5035, 0.0121], ["N", 0.4978, 0.8302, 0.0139], ["N", 0.5016, 0.3335, 0.0132], ["N", 0.6688, 0.6694, 0.0124], ["N", 0.8377, 0.0029, 0.0126], ["N", 0.6729, 0.1669, 0.0114], ["N", 0.8357, 0.4988, 0.014], ["N", 0.0021, 0.8344, 0.012], ["N", 0.0047, 0.3357, 0.0132], ["Ga", 0.1665, 0.6663, 0.0531], ["Ga", 0.3322, 0.0002, 0.0529], ["Ga", 0.1669, 0.1667, 0.0534], ["Ga", 0.3346, 0.5003, 0.052], ["Ga", 0.4993, 0.8312, 0.0534], ["Ga", 0.4999, 0.3337, 0.0524], ["Ga", 0.6667, 0.6668, 0.0521], ["Ga", 0.8347, 0.0016, 0.0519], ["Ga", 0.6702, 0.1686, 0.0523], ["Ga", 0.8343, 0.5002, 0.0529], ["Ga", 0.0, 0.8337, 0.0521], ["Ga", 0.0004, 0.3334, 0.0522], ["N", 0.0, 0.5, 0.0655], ["N", 0.1667, 0.8333, 0.0655], ["N", 0.0, 0.0, 0.0655], ["N", 0.1667, 0.3333, 0.0655], ["N", 0.3333, 0.6667, 0.0655], ["N", 0.3333, 0.1667, 0.0655], ["N", 0.5, 0.5, 0.0655], ["N", 0.6667, 0.8333, 0.0655], ["N", 0.5, 0.0, 0.0655], ["N", 0.6667, 0.3333, 0.0655], ["N", 0.8333, 0.6667, 0.0655], ["N", 0.8333, 0.1667, 0.0655], ["Ga", 0.0, 0.5, 0.1051], ["Ga", 0.1667, 0.8333, 0.1051], ["Ga", 0.0, 0.0, 0.1051], ["Ga", 0.1667, 0.3333, 0.1051], ["Ga", 0.3333, 0.6667, 0.1051], ["Ga", 0.3333, 0.1667, 0.1051], ["Ga", 0.5, 0.5, 0.1051], ["Ga", 0.6667, 0.8333, 0.1051], ["Ga", 0.5, 0.0, 0.1051], ["Ga", 0.6667, 0.3333, 0.1051], ["Ga", 0.8333, 0.6667, 0.1051], ["Ga", 0.8333, 0.1667, 0.1051], ["N", 0.1667, 0.6667, 0.118], ["N", 0.3333, 1.0, 0.118], ["N", 0.1667, 0.1667, 0.118], ["N", 0.3333, 0.5, 0.118], ["N", 0.5, 0.8333, 0.118], ["N", 0.5, 0.3333, 0.118], ["N", 0.6667, 0.6667, 0.118], ["N", 0.8333, 1.0, 0.118], ["N", 0.6667, 0.1667, 0.118], ["N", 0.8333, 0.5, 0.118], ["N", 0.0, 0.8333, 0.118], ["N", 1.0, 0.3333, 0.118], ["Ga", 0.1667, 0.6667, 0.1576], ["Ga", 0.3333, 1.0, 0.1576], ["Ga", 0.1667, 0.1667, 0.1576], ["Ga", 0.3333, 0.5, 0.1576], ["Ga", 0.5, 0.8333, 0.1576], ["Ga", 0.5, 0.3333, 0.1576], ["Ga", 0.6667, 0.6667, 0.1576], ["Ga", 0.8333, 1.0, 0.1576], ["Ga", 0.6667, 0.1667, 0.1576], ["Ga", 0.8333, 0.5, 0.1576], ["Ga", 0.0, 0.8333, 0.1576], ["Ga", 1.0, 0.3333, 0.1576], ["N", 0.0, 0.5, 0.1706], ["N", 0.1667, 0.8333, 0.1706], ["N", 0.0, 0.0, 0.1706], ["N", 0.1667, 0.3333, 0.1706], ["N", 0.3333, 0.6667, 0.1706], ["N", 0.3333, 0.1667, 0.1706], ["N", 0.5, 0.5, 0.1706], ["N", 0.6667, 0.8333, 0.1706], ["N", 0.5, 0.0, 0.1706], ["N", 0.6667, 0.3333, 0.1706], ["N", 0.8333, 0.6667, 0.1706], ["N", 0.8333, 0.1667, 0.1706], ["Ga", 0.0, 0.5, 0.2102], ["Ga", 0.1667, 0.8333, 0.2102], ["Ga", 0.0, 0.0, 0.2102], ["Ga", 0.1667, 0.3333, 0.2102], ["Ga", 0.3333, 0.6667, 0.2102], ["Ga", 0.3333, 0.1667, 0.2102], ["Ga", 0.5, 0.5, 0.2102], ["Ga", 0.6667, 0.8333, 0.2102], ["Ga", 0.5, 0.0, 0.2102], ["Ga", 0.6667, 0.3333, 0.2102], ["Ga", 0.8333, 0.6667, 0.2102], ["Ga", 0.8333, 0.1667, 0.2102], ["N", 0.1667, 0.6667, 0.2231], ["N", 0.3333, 1.0, 0.2231], ["N", 0.1667, 0.1667, 0.2231], ["N", 0.3333, 0.5, 0.2231], ["N", 0.5, 0.8333, 0.2231], ["N", 0.5, 0.3333, 0.2231], ["N", 0.6667, 0.6667, 0.2231], ["N", 0.8333, 1.0, 0.2231], ["N", 0.6667, 0.1667, 0.2231], ["N", 0.8333, 0.5, 0.2231], ["N", 0.0, 0.8333, 0.2231], ["N", 1.0, 0.3333, 0.2231], ["H", 0.3333, 1.0, 0.2438], ["H", 0.1667, 0.1667, 0.2438], ["H", 0.3333, 0.5, 0.2438], ["H", 0.5, 0.8333, 0.2438], ["H", 0.6667, 0.6667, 0.2438], ["H", 0.6667, 0.1667, 0.2438], ["H", 0.8333, 0.5, 0.2438], ["H", 0.0, 0.8333, 0.2438], ["H", 1.0, 0.3333, 0.2438], ["O", 0.7231, 0.7611, 0.8865], ["O", 0.2937, 0.6595, 0.9635], ["O", 0.8636, 0.0828, 0.6983], ["Y", 0.5897, 0.5357, 0.6807], ["P", 0.307, 0.2804, 0.839], ["Y", 0.4994, 0.6797, 0.8844], ["O", 0.9879, 0.557, 0.7303], ["O", 0.7645, 0.0407, 0.7466], ["P", 0.4151, 0.3574, 0.7448], ["O", 0.8688, 0.6598, 0.6041], ["O", 0.9077, 0.9336, 0.7324], ["O", 0.9748, 0.8159, 0.6956], ["P", 0.1562, 0.3165, 0.7267], ["P", 0.3491, 0.8158, 0.8435], ["O", 0.3643, 0.9683, 0.8538], ["O", 0.7181, 0.7354, 0.7053], ["O", 0.353, 0.2094, 0.7294], ["P", 0.7922, 0.1227, 0.6347], ["O", 0.6112, 0.1088, 0.8716], ["O", 0.3099, 0.1583, 0.9635], ["O", 0.7036, 0.4976, 0.9223], ["O", 0.6703, 0.3596, 0.9641], ["O", 0.478, 0.9635, 0.6041], ["O", 0.9791, 0.4398, 0.6851], ["P", 0.6576, 0.872, 0.9365], ["O", 0.7792, 0.9707, 0.6405], ["O", 0.9434, 0.5844, 0.8645], ["P", 0.1864, 0.1765, 0.9533], ["P", 0.6589, 0.8202, 0.6331], ["P", 0.5925, 0.4108, 0.6192], ["O", 0.6635, 0.7138, 0.6505], ["O", 0.0106, 0.0427, 0.6035], ["O", 0.6593, 0.4572, 0.6464], ["O", 0.8303, 0.2841, 0.8994], ["O", 0.2062, 0.3156, 0.966], ["O", 0.8899, 0.2034, 0.961], ["P", 0.7716, 0.2458, 0.8712], ["P", 0.8322, 0.5362, 0.7325], ["P", 0.9983, 0.6542, 0.6148], ["O", 0.3683, 0.4573, 0.6507], ["O", 0.1387, 0.4437, 0.7218], ["O", 0.1682, 0.1843, 0.9238], ["P", 0.8634, 0.7912, 0.7152], ["O", 0.5581, 0.1639, 0.8242], ["P", 0.523, 0.0543, 0.8449], ["O", 0.1866, 0.6739, 0.6984], ["O", 0.2667, 0.2235, 0.8696], ["O", 0.4969, 0.4746, 0.7258], ["O", 0.2557, 0.1846, 0.8163], ["O", 0.5241, 0.7518, 0.9257], ["O", 0.1288, 0.7822, 0.6024], ["O", 0.8142, 0.6248, 0.9641], ["O", 0.52, 0.8212, 0.6397], ["Y", 0.1519, 0.8334, 0.6702], ["O", 0.7973, 0.1385, 0.604], ["O", 0.0472, 0.0484, 0.9644], ["O", 0.6486, 0.3293, 0.6038], ["P", 0.1656, 0.6668, 0.9529], ["O", 0.5352, 0.6295, 0.8411], ["O", 0.4749, 0.3746, 0.8391], ["O", 0.0252, 0.1883, 0.7388], ["O", 0.4328, 0.2978, 0.682], ["O", 0.8373, 0.2798, 0.7303], ["O", 0.9379, 0.7751, 0.908], ["O", 0.2551, 0.7511, 0.8209], ["P", 0.232, 0.3473, 0.8778], ["O", 0.6085, 0.0971, 0.7158], ["Y", 0.9266, 0.5786, 0.9092], ["P", 0.3138, 0.3466, 0.6298], ["O", 0.7797, 0.8328, 0.9349], ["O", 0.0923, 0.9452, 0.6411], ["O", 0.3556, 0.4606, 0.8924], ["O", 0.6288, 0.5346, 0.8032], ["O", 0.4618, 0.3354, 0.771], ["O", 0.8481, 0.2276, 0.8489], ["Y", 0.9379, 0.1705, 0.9207], ["Y", 0.783, 0.2375, 0.6847], ["O", 0.3375, 0.7002, 0.6048], ["O", 0.1469, 0.6573, 0.9226], ["O", 0.7583, 0.4898, 0.7056], ["O", 0.5503, 0.5037, 0.9617], ["O", 0.1896, 0.1987, 0.6388], ["P", 0.4051, 0.8339, 0.6223], ["O", 0.7215, 0.3585, 0.8649], ["O", 0.643, 0.165, 0.7666], ["O", 0.2038, 0.2699, 0.7012], ["O", 0.6424, 0.8898, 0.9672], ["O", 0.6644, 0.8028, 0.6028], ["O", 0.2505, 0.0767, 0.6014], ["O", 0.1762, 0.8047, 0.9636], ["O", 0.2665, 0.3583, 0.7493], ["P", 0.8488, 0.8432, 0.9047], ["O", 0.9193, 0.227, 0.6499], ["O", 0.8678, 0.6941, 0.7386], ["O", 0.2654, 0.3768, 0.6029], ["O", 0.2513, 0.387, 0.8449], ["O", 0.0908, 0.3094, 0.887], ["P", 0.5877, 0.5373, 0.8317], ["O", 0.2312, 0.0506, 0.6909], ["Y", 0.6422, 0.3342, 0.7926], ["P", 0.8151, 0.4973, 0.8481], ["P", 0.3121, 0.1987, 0.6984], ["O", 0.7065, 0.0056, 0.9213], ["O", 0.0047, 0.6578, 0.6451], ["P", 0.7025, 0.1541, 0.7403], ["O", 0.5858, 0.5217, 0.6015], ["O", 0.35, 0.7377, 0.8682], ["O", 0.9925, 0.519, 0.604], ["O", 0.3171, 0.8464, 0.6438], ["O", 0.825, 0.4616, 0.8194], ["O", 0.7165, 0.5641, 0.8506], ["O", 0.6653, 0.1176, 0.648], ["P", 0.8806, 0.0577, 0.727], ["P", 0.6801, 0.4953, 0.9523], ["O", 0.9304, 0.9951, 0.8976], ["P", 0.0708, 0.5344, 0.7065], ["P", 0.1333, 0.0572, 0.6208], ["O", 0.5207, 0.9172, 0.8348], ["O", 0.4289, 0.3025, 0.6234], ["O", 0.7653, 0.457, 0.7573], ["O", 0.0278, 0.5388, 0.9641]]}, "structure_after_r2scan": {"lattice_angstrom": [[9.567, 5.524, 0.0], [-9.567, 5.524, 0.0], [0.0, 0.0, 49.425]], "sites_fractional": [["Ga", 0.9986, 0.5, 0.5673], ["Ga", 0.163, 0.8295, 0.5668], ["Ga", 0.9993, 0.0032, 0.5664], ["Ga", 0.1766, 0.3378, 0.5679], ["Ga", 0.3337, 0.671, 0.5677], ["Ga", 0.3234, 0.1564, 0.5672], ["Ga", 0.5056, 0.5019, 0.5669], ["Ga", 0.6671, 0.8316, 0.566], ["Ga", 0.4986, 0.9963, 0.5676], ["Ga", 0.6635, 0.3313, 0.5666], ["Ga", 0.8336, 0.6655, 0.5676], ["Ga", 0.8309, 0.1642, 0.568], ["N", 0.1661, 0.6638, 0.5537], ["N", 0.3319, 0.9953, 0.5545], ["N", 0.1662, 0.1698, 0.5538], ["N", 0.3397, 0.5069, 0.555], ["N", 0.5016, 0.8331, 0.5541], ["N", 0.4918, 0.3265, 0.5551], ["N", 0.6705, 0.6675, 0.5537], ["N", 0.832, 0.0002, 0.5544], ["N", 0.6644, 0.1649, 0.555], ["N", 0.8302, 0.4968, 0.5539], ["N", 0.999, 0.8361, 0.5544], ["N", 0.003, 0.3322, 0.5569], ["Ga", 0.1669, 0.6663, 0.5149], ["Ga", 0.3332, 0.9992, 0.5151], ["Ga", 0.1669, 0.1674, 0.5147], ["Ga", 0.3346, 0.5017, 0.5153], ["Ga", 0.4999, 0.8332, 0.515], ["Ga", 0.4985, 0.3321, 0.5153], ["Ga", 0.6678, 0.6669, 0.5147], ["Ga", 0.8332, 0.0, 0.515], ["Ga", 0.666, 0.1662, 0.5153], ["Ga", 0.833, 0.4999, 0.5149], ["Ga", 0.9997, 0.8336, 0.5151], ["Ga", 0.0007, 0.3333, 0.5159], ["N", 0.0, 0.5, 0.5022], ["N", 0.1667, 0.8333, 0.5022], ["N", 0.0, 0.0, 0.5022], ["N", 0.1667, 0.3333, 0.5022], ["N", 0.3333, 0.6667, 0.5022], ["N", 0.3333, 0.1667, 0.5022], ["N", 0.5, 0.5, 0.5022], ["N", 0.6667, 0.8333, 0.5022], ["N", 0.5, 0.0, 0.5022], ["N", 0.6667, 0.3333, 0.5022], ["N", 0.8333, 0.6667, 0.5022], ["N", 0.8333, 0.1667, 0.5022], ["Ga", 0.0, 0.5, 0.4626], ["Ga", 0.1667, 0.8333, 0.4626], ["Ga", 0.0, 0.0, 0.4626], ["Ga", 0.1667, 0.3333, 0.4626], ["Ga", 0.3333, 0.6667, 0.4626], ["Ga", 0.3333, 0.1667, 0.4626], ["Ga", 0.5, 0.5, 0.4626], ["Ga", 0.6667, 0.8333, 0.4626], ["Ga", 0.5, 0.0, 0.4626], ["Ga", 0.6667, 0.3333, 0.4626], ["Ga", 0.8333, 0.6667, 0.4626], ["Ga", 0.8333, 0.1667, 0.4626], ["N", 0.1667, 0.6667, 0.4496], ["N", 0.3333, 1.0, 0.4496], ["N", 0.1667, 0.1667, 0.4496], ["N", 0.3333, 0.5, 0.4496], ["N", 0.5, 0.8333, 0.4496], ["N", 0.5, 0.3333, 0.4496], ["N", 0.6667, 0.6667, 0.4496], ["N", 0.8333, 1.0, 0.4496], ["N", 0.6667, 0.1667, 0.4496], ["N", 0.8333, 0.5, 0.4496], ["N", 0.0, 0.8333, 0.4496], ["N", 1.0, 0.3333, 0.4496], ["Ga", 0.1667, 0.6667, 0.41], ["Ga", 0.3333, 1.0, 0.41], ["Ga", 0.1667, 0.1667, 0.41], ["Ga", 0.3333, 0.5, 0.41], ["Ga", 0.5, 0.8333, 0.41], ["Ga", 0.5, 0.3333, 0.41], ["Ga", 0.6667, 0.6667, 0.41], ["Ga", 0.8333, 1.0, 0.41], ["Ga", 0.6667, 0.1667, 0.41], ["Ga", 0.8333, 0.5, 0.41], ["Ga", 0.0, 0.8333, 0.41], ["Ga", 1.0, 0.3333, 0.41], ["N", 0.0, 0.5, 0.3971], ["N", 0.1667, 0.8333, 0.3971], ["N", 0.0, 0.0, 0.3971], ["N", 0.1667, 0.3333, 0.3971], ["N", 0.3333, 0.6667, 0.3971], ["N", 0.3333, 0.1667, 0.3971], ["N", 0.5, 0.5, 0.3971], ["N", 0.6667, 0.8333, 0.3971], ["N", 0.5, 0.0, 0.3971], ["N", 0.6667, 0.3333, 0.3971], ["N", 0.8333, 0.6667, 0.3971], ["N", 0.8333, 0.1667, 0.3971], ["Ga", 0.0, 0.5, 0.3575], ["Ga", 0.1667, 0.8333, 0.3575], ["Ga", 0.0, 0.0, 0.3575], ["Ga", 0.1667, 0.3333, 0.3575], ["Ga", 0.3333, 0.6667, 0.3575], ["Ga", 0.3333, 0.1667, 0.3575], ["Ga", 0.5, 0.5, 0.3575], ["Ga", 0.6667, 0.8333, 0.3575], ["Ga", 0.5, 0.0, 0.3575], ["Ga", 0.6667, 0.3333, 0.3575], ["Ga", 0.8333, 0.6667, 0.3575], ["Ga", 0.8333, 0.1667, 0.3575], ["N", 0.1667, 0.6667, 0.3445], ["N", 0.3333, 1.0, 0.3445], ["N", 0.1667, 0.1667, 0.3445], ["N", 0.3333, 0.5, 0.3445], ["N", 0.5, 0.8333, 0.3445], ["N", 0.5, 0.3333, 0.3445], ["N", 0.6667, 0.6667, 0.3445], ["N", 0.8333, 1.0, 0.3445], ["N", 0.6667, 0.1667, 0.3445], ["N", 0.8333, 0.5, 0.3445], ["N", 0.0, 0.8333, 0.3445], ["N", 1.0, 0.3333, 0.3445], ["H", 0.3333, 1.0, 0.3239], ["H", 0.1667, 0.1667, 0.3239], ["H", 0.3333, 0.5, 0.3239], ["H", 0.5, 0.8333, 0.3239], ["H", 0.6667, 0.6667, 0.3239], ["H", 0.6667, 0.1667, 0.3239], ["H", 0.8333, 0.5, 0.3239], ["H", 0.0, 0.8333, 0.3239], ["H", 1.0, 0.3333, 0.3239], ["Ga", 0.9991, 0.4989, 0.0014], ["Ga", 0.1654, 0.8297, 0.0001], ["Ga", 0.0034, 0.0046, 0.0003], ["Ga", 0.1673, 0.332, 0.0013], ["Ga", 0.3266, 0.6637, 0.9999], ["Ga", 0.3319, 0.1685, 0.0], ["Ga", 0.5022, 0.4993, 0.9985], ["Ga", 0.6655, 0.8371, 0.0005], ["Ga", 0.5022, 0.9979, 0.0048], ["Ga", 0.6669, 0.3336, 0.0009], ["Ga", 0.8328, 0.6641, 0.0002], ["Ga", 0.842, 0.1696, 0.9958], ["N", 0.1654, 0.6665, 0.0148], ["N", 0.334, 0.0001, 0.0119], ["N", 0.1683, 0.1663, 0.0151], ["N", 0.3379, 0.5028, 0.012], ["N", 0.4939, 0.8284, 0.014], ["N", 0.4987, 0.3325, 0.0132], ["N", 0.6666, 0.6697, 0.0123], ["N", 0.8345, 0.0012, 0.0125], ["N", 0.6702, 0.1662, 0.0116], ["N", 0.833, 0.4985, 0.0141], ["N", 0.9997, 0.8333, 0.0119], ["N", 0.0028, 0.3351, 0.0134], ["Ga", 0.1665, 0.6663, 0.0531], ["Ga", 0.3322, 0.0002, 0.0525], ["Ga", 0.1667, 0.1667, 0.0532], ["Ga", 0.3343, 0.5004, 0.0519], ["Ga", 0.4987, 0.8311, 0.0533], ["Ga", 0.4994, 0.3335, 0.0523], ["Ga", 0.6665, 0.667, 0.052], ["Ga", 0.8341, 0.0011, 0.0518], ["Ga", 0.6695, 0.1682, 0.0522], ["Ga", 0.8339, 0.5002, 0.0529], ["Ga", 0.9996, 0.8335, 0.0519], ["Ga", 0.0003, 0.3334, 0.0523], ["N", 0.0, 0.5, 0.0655], ["N", 0.1667, 0.8333, 0.0655], ["N", 0.0, 0.0, 0.0655], ["N", 0.1667, 0.3333, 0.0655], ["N", 0.3333, 0.6667, 0.0655], ["N", 0.3333, 0.1667, 0.0655], ["N", 0.5, 0.5, 0.0655], ["N", 0.6667, 0.8333, 0.0655], ["N", 0.5, 0.0, 0.0655], ["N", 0.6667, 0.3333, 0.0655], ["N", 0.8333, 0.6667, 0.0655], ["N", 0.8333, 0.1667, 0.0655], ["Ga", 0.0, 0.5, 0.1051], ["Ga", 0.1667, 0.8333, 0.1051], ["Ga", 0.0, 0.0, 0.1051], ["Ga", 0.1667, 0.3333, 0.1051], ["Ga", 0.3333, 0.6667, 0.1051], ["Ga", 0.3333, 0.1667, 0.1051], ["Ga", 0.5, 0.5, 0.1051], ["Ga", 0.6667, 0.8333, 0.1051], ["Ga", 0.5, 0.0, 0.1051], ["Ga", 0.6667, 0.3333, 0.1051], ["Ga", 0.8333, 0.6667, 0.1051], ["Ga", 0.8333, 0.1667, 0.1051], ["N", 0.1667, 0.6667, 0.118], ["N", 0.3333, 1.0, 0.118], ["N", 0.1667, 0.1667, 0.118], ["N", 0.3333, 0.5, 0.118], ["N", 0.5, 0.8333, 0.118], ["N", 0.5, 0.3333, 0.118], ["N", 0.6667, 0.6667, 0.118], ["N", 0.8333, 1.0, 0.118], ["N", 0.6667, 0.1667, 0.118], ["N", 0.8333, 0.5, 0.118], ["N", 0.0, 0.8333, 0.118], ["N", 1.0, 0.3333, 0.118], ["Ga", 0.1667, 0.6667, 0.1576], ["Ga", 0.3333, 1.0, 0.1576], ["Ga", 0.1667, 0.1667, 0.1576], ["Ga", 0.3333, 0.5, 0.1576], ["Ga", 0.5, 0.8333, 0.1576], ["Ga", 0.5, 0.3333, 0.1576], ["Ga", 0.6667, 0.6667, 0.1576], ["Ga", 0.8333, 1.0, 0.1576], ["Ga", 0.6667, 0.1667, 0.1576], ["Ga", 0.8333, 0.5, 0.1576], ["Ga", 0.0, 0.8333, 0.1576], ["Ga", 1.0, 0.3333, 0.1576], ["N", 0.0, 0.5, 0.1706], ["N", 0.1667, 0.8333, 0.1706], ["N", 0.0, 0.0, 0.1706], ["N", 0.1667, 0.3333, 0.1706], ["N", 0.3333, 0.6667, 0.1706], ["N", 0.3333, 0.1667, 0.1706], ["N", 0.5, 0.5, 0.1706], ["N", 0.6667, 0.8333, 0.1706], ["N", 0.5, 0.0, 0.1706], ["N", 0.6667, 0.3333, 0.1706], ["N", 0.8333, 0.6667, 0.1706], ["N", 0.8333, 0.1667, 0.1706], ["Ga", 0.0, 0.5, 0.2102], ["Ga", 0.1667, 0.8333, 0.2102], ["Ga", 0.0, 0.0, 0.2102], ["Ga", 0.1667, 0.3333, 0.2102], ["Ga", 0.3333, 0.6667, 0.2102], ["Ga", 0.3333, 0.1667, 0.2102], ["Ga", 0.5, 0.5, 0.2102], ["Ga", 0.6667, 0.8333, 0.2102], ["Ga", 0.5, 0.0, 0.2102], ["Ga", 0.6667, 0.3333, 0.2102], ["Ga", 0.8333, 0.6667, 0.2102], ["Ga", 0.8333, 0.1667, 0.2102], ["N", 0.1667, 0.6667, 0.2231], ["N", 0.3333, 1.0, 0.2231], ["N", 0.1667, 0.1667, 0.2231], ["N", 0.3333, 0.5, 0.2231], ["N", 0.5, 0.8333, 0.2231], ["N", 0.5, 0.3333, 0.2231], ["N", 0.6667, 0.6667, 0.2231], ["N", 0.8333, 1.0, 0.2231], ["N", 0.6667, 0.1667, 0.2231], ["N", 0.8333, 0.5, 0.2231], ["N", 0.0, 0.8333, 0.2231], ["N", 1.0, 0.3333, 0.2231], ["H", 0.3333, 1.0, 0.2438], ["H", 0.1667, 0.1667, 0.2438], ["H", 0.3333, 0.5, 0.2438], ["H", 0.5, 0.8333, 0.2438], ["H", 0.6667, 0.6667, 0.2438], ["H", 0.6667, 0.1667, 0.2438], ["H", 0.8333, 0.5, 0.2438], ["H", 0.0, 0.8333, 0.2438], ["H", 1.0, 0.3333, 0.2438], ["O", 0.7049, 0.7574, 0.8872], ["O", 0.2831, 0.6538, 0.9632], ["O", 0.8522, 0.087, 0.697], ["Y", 0.5797, 0.5341, 0.6806], ["P", 0.316, 0.3074, 0.8421], ["Y", 0.4839, 0.6825, 0.8838], ["O", 0.9817, 0.5602, 0.7291], ["O", 0.7544, 0.0426, 0.7453], ["P", 0.4058, 0.3572, 0.7437], ["O", 0.8654, 0.6592, 0.6041], ["O", 0.8978, 0.9359, 0.7303], ["O", 0.9615, 0.8149, 0.6934], ["P", 0.1473, 0.3163, 0.726], ["P", 0.3556, 0.8398, 0.8415], ["O", 0.3585, 0.9845, 0.8535], ["O", 0.7058, 0.7342, 0.7046], ["O", 0.3438, 0.2086, 0.7287], ["P", 0.7843, 0.1213, 0.6344], ["O", 0.5983, 0.1372, 0.8739], ["O", 0.3047, 0.1614, 0.9629], ["O", 0.6946, 0.4916, 0.9223], ["O", 0.6647, 0.357, 0.9643], ["O", 0.4698, 0.9607, 0.6043], ["O", 0.9721, 0.4393, 0.6845], ["P", 0.643, 0.8753, 0.9365], ["O", 0.774, 0.9708, 0.6408], ["O", 0.955, 0.6072, 0.8625], ["P", 0.1786, 0.1762, 0.953], ["P", 0.6546, 0.8204, 0.633], ["P", 0.5879, 0.4105, 0.6192], ["O", 0.6593, 0.713, 0.6501], ["O", 0.0082, 0.0453, 0.6033], ["O", 0.6529, 0.4551, 0.6466], ["O", 0.8235, 0.2988, 0.9012], ["O", 0.1962, 0.3139, 0.9657], ["O", 0.8852, 0.201, 0.9615], ["P", 0.7632, 0.2635, 0.8729], ["P", 0.8269, 0.5401, 0.7316], ["P", 0.9949, 0.6534, 0.6148], ["O", 0.3628, 0.4569, 0.6506], ["O", 0.1328, 0.4453, 0.721], ["O", 0.1589, 0.184, 0.9235], ["P", 0.8529, 0.7922, 0.7135], ["O", 0.5521, 0.1923, 0.8263], ["P", 0.5181, 0.08, 0.8463], ["O", 0.1804, 0.6741, 0.6976], ["O", 0.2615, 0.2368, 0.8713], ["O", 0.4848, 0.4738, 0.7244], ["O", 0.2805, 0.2238, 0.8177], ["O", 0.5088, 0.7605, 0.9246], ["O", 0.1256, 0.7812, 0.6025], ["O", 0.8077, 0.6224, 0.9639], ["O", 0.5153, 0.8203, 0.6399], ["Y", 0.1458, 0.8329, 0.6704], ["O", 0.7839, 0.1306, 0.6037], ["O", 0.0421, 0.0455, 0.9642], ["O", 0.6449, 0.3295, 0.604], ["P", 0.154, 0.6604, 0.9529], ["O", 0.5435, 0.6539, 0.8404], ["O", 0.4811, 0.4044, 0.847], ["O", 0.0137, 0.1894, 0.7376], ["O", 0.4236, 0.2944, 0.6813], ["O", 0.8279, 0.2835, 0.7295], ["O", 0.9174, 0.7677, 0.9088], ["O", 0.2719, 0.7824, 0.8173], ["P", 0.2208, 0.3555, 0.8802], ["O", 0.5987, 0.1019, 0.7151], ["Y", 0.9146, 0.5745, 0.9075], ["P", 0.3087, 0.3463, 0.6297], ["O", 0.7617, 0.8315, 0.9352], ["O", 0.0871, 0.9441, 0.6406], ["O", 0.3369, 0.4688, 0.8963], ["O", 0.6085, 0.5259, 0.8044], ["O", 0.4585, 0.3387, 0.7695], ["O", 0.8316, 0.2349, 0.8506], ["Y", 0.927, 0.1703, 0.921], ["Y", 0.7722, 0.2419, 0.6839], ["O", 0.3333, 0.6978, 0.605], ["O", 0.131, 0.6487, 0.9226], ["O", 0.7491, 0.4889, 0.7051], ["O", 0.5444, 0.5006, 0.9618], ["O", 0.1862, 0.198, 0.6389], ["P", 0.3992, 0.8312, 0.6225], ["O", 0.732, 0.3902, 0.867], ["O", 0.6365, 0.1695, 0.7661], ["O", 0.1945, 0.2681, 0.7005], ["O", 0.6258, 0.8866, 0.9673], ["O", 0.6607, 0.8043, 0.6027], ["O", 0.2469, 0.0765, 0.6013], ["O", 0.1663, 0.7991, 0.9634], ["O", 0.2565, 0.3558, 0.7488], ["P", 0.8314, 0.8388, 0.9053], ["O", 0.9119, 0.2303, 0.6486], ["O", 0.8619, 0.6983, 0.737], ["O", 0.2587, 0.3763, 0.603], ["O", 0.2519, 0.4072, 0.8479], ["O", 0.0754, 0.3108, 0.8874], ["P", 0.5896, 0.5534, 0.833], ["O", 0.2211, 0.0485, 0.6906], ["Y", 0.639, 0.3432, 0.792], ["P", 0.8233, 0.5191, 0.8471], ["P", 0.302, 0.197, 0.6978], ["O", 0.6956, 0.0123, 0.9222], ["O", 0.0006, 0.6573, 0.6451], ["P", 0.6934, 0.1577, 0.7396], ["O", 0.5826, 0.5223, 0.6016], ["O", 0.3504, 0.7542, 0.8654], ["O", 0.9888, 0.518, 0.6041], ["O", 0.3109, 0.8425, 0.644], ["O", 0.8231, 0.4702, 0.819], ["O", 0.7304, 0.5922, 0.8489], ["O", 0.657, 0.1147, 0.6478], ["P", 0.8695, 0.0597, 0.7255], ["P", 0.674, 0.4918, 0.9524], ["O", 0.9149, 0.9909, 0.8983], ["P", 0.0643, 0.5349, 0.7057], ["P", 0.1295, 0.0573, 0.6206], ["O", 0.5287, 0.9509, 0.8355], ["O", 0.4239, 0.3028, 0.623], ["O", 0.764, 0.466, 0.757], ["O", 0.0185, 0.5332, 0.9646]]}, "definitions": "The barrier for holes is the channel's valence edge less the insulator's, and that for electrons is the insulator's conduction edge less the channel's. By our own rule, the glass's valence edge passes over one filled level for every 20 anions, which in oxides usually puts it 0.2 to 0.7 eV under the highest, and with nitrogen can put it further. Its conduction edge passes over up to as many empty levels that are spread over fewer than ten atoms.", "run_times": ["r²SCAN and HSE06 on the channel's crystal (4 atoms): 11 s on 16 vCPUs (Intel Xeon).", "melt, quench and vibrations of the glass with PET-MAD, 6 runs (112 atoms): 2,803 to 3,543 s each on 4 vCPUs (AMD EPYC).", "r²SCAN relaxation of the glass in the DFT code, 6 runs (112 atoms): 217 to 678 s each on 16 vCPUs (AMD EPYC).", "levels of the glass in the DFT code, once with HSE06 and twice with dielectric-dependent PBE0, 6 runs (112 atoms): 293 to 518 s each on 16 vCPUs (AMD EPYC, Intel Xeon).", "melt and quench of the insulator on the channel with PET-MAD, 10 runs (289 atoms): 969 to 1,765 s each on 16 vCPUs (AMD EPYC, Intel Xeon).", "r²SCAN relaxation of the stack in the DFT code, 10 runs (379 atoms): 657 to 1,881 s each on 16 vCPUs (Intel Xeon)."]}